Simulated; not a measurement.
{"formula": "Y6GaTe5", "space_group": "C2/m", "property": "Bader charges", "method": {"name": "r²SCAN+rVV10, with Bader's analysis of the density", "program": "our DFT code", "known_error": "In our tests on over 100 crystals, our DFT code's and VASP's mean charges of an element differed by 0.01 e in the median, and by about 0.3 e at most, in perchlorates, where our DFT code's match a calculation with all the electrons."}, "notes": ["A Bader charge is not an oxidation state: in a salt it's usually smaller, and in an alloy it also counts how the atoms share the space.", "Our own script averages the atoms' charges, and gives any maximum of the density on a bond between two like atoms of a non-metal or metalloid to those atoms.", "Electrons between the atoms, as in an electride, count as an atom's unless the density has a maximum there.", "The values leave out spin–orbit coupling."], "values": {"mean_charges_e": {"Y": 1.65, "Ga": -2.35, "Te": -1.51}, "mean_basin_volumes_Å3": {"Y": 17.3, "Ga": 36.1, "Te": 40.8}}, "structure": {"cell": {"a": 7.507, "b": 12.948, "c": 7.498, "beta": 109.34}, "sites": [["Y", "4i", 0.2271, 0, 0.7612], ["Y", "8j", 0.2311, 0.1547, 0.2319], ["Ga", "2a", 0, 0, 0], ["Te", "2d", 0, 0.5, 0.5], ["Te", "4g", 0, 0.3355, 0], ["Te", "4h", 0, 0.1756, 0.5]], "relaxed_in": "r²SCAN+rVV10", "starting_structure": "a calculated one from the Alexandria database"}, "ground_state": {"method": "r²SCAN+rVV10", "program": "our DFT code", "energy_above_hull_meV_per_atom": 0, "magnetic_order": "none"}, "run_times": {"this_property": ["Our DFT code, r²SCAN+rVV10 single point with Bader charges (12 atoms, 256 k-points): 21 s on 16 vCPUs (AMD EPYC)."]}}